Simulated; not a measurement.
{"formula": "Y3Ru2Pt", "space_group": "P4/mmm", "property": "electric field gradients and quadrupole couplings", "method": {"name": "r²SCAN", "program": "dft", "known_error": "These runs use's own PAW data, which differ from the ground state's."}, "notes": ["The gradients are for atoms at rest. Vzz is the tensor's principal value of largest size. A coupling is the size of eQVzz/h, for the isotope's tabulated quadrupole moment Q (Stone, IAEA, INDC(NDS)-0833, 2021). A site's number counts its element's sites in the structure's order.", "Spin–orbit coupling is left out, which can move the gradients at and beside Pt. In our tests it moved some heavy elements' by next to nothing, and Bi's in Bi₂Se₃ by over half.", "We haven't compared a gradient at Pt with measurement, so the known error doesn't cover it."], "caution": "Some of these results are doubtful; see the notes after them.", "structure": {"cell": {"a": 3.444, "c": 10.115}, "sites": [["Y", "1a", 0, 0, 0], ["Y", "2g", 0, 0, 0.3284], ["Ru", "2h", 0.5, 0.5, 0.1693], ["Pt", "1d", 0.5, 0.5, 0.5]], "relaxed_in": "r²SCAN", "starting_structure": "a calculated one from the Alexandria database"}, "values": {"sites": {"Y1": {"Vzz_1e21_V_per_m2": 0.44, "asymmetry": 0.0}, "Y2": {"Vzz_1e21_V_per_m2": 2.64, "asymmetry": 0.0}, "Ru": {"Vzz_1e21_V_per_m2": 0.98, "asymmetry": 0.0, "isotope": "101Ru", "quadrupole_coupling_size_MHz": 11.0, "highest_NQR_line_MHz": 3.29}, "Pt": {"Vzz_1e21_V_per_m2": -16.4, "asymmetry": 0.0, "Vzz_axis": "along c (towards a neighbouring Ru)"}}}, "ground_state": {"method": "r²SCAN", "program": "dft", "energy_above_hull_meV_per_atom": 4, "magnetic_order": "none"}, "notes_on_the_results": {"notes": ["By Löwdin's projections in the DFT code, Pt's d orbitals hold 9.06 electrons, and dxy + dx²−y² − (dxz + dyz)/2 − dz² is +0.06, with z along the axis of Vzz. These counts move charge from anions to cations, so they compare only between sites with like neighbours, and to about 0.03 electron. A positive imbalance makes Vzz more positive, but uneven p orbitals, which aren't counted, often outweigh it.", "The gradient at Pt is what is left of large parts that cancel.", "At Y1, Y2 and Ru, a coarser mesh of k-points may change the gradient by up to a quarter, or by 0.04 × 10²¹ V/m² where it is small."]}, "run_times": {"this_property": ["r²SCAN single point with electric field gradients (6 atoms, 3,240 k-points): 75 s on 4 vCPUs (Intel Xeon).", "r²SCAN single point with electric field gradients on a coarser k-mesh as a check (6 atoms, 1,568 k-points): 51 s on 4 vCPUs (Intel Xeon).", "r²SCAN single point (6 atoms, 726 k-points): 13 s on 4 vCPUs (AMD EPYC).", "Together these used 9.3 vCPU-minutes."]}}